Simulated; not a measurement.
{"formula": "Ba12PtAg6", "space_group": "R-3", "property": "Bader charges", "method": {"name": "r²SCAN, with Bader's analysis of the density", "program": "our DFT code", "known_error": "In our tests on over 100 crystals, our DFT code's and VASP's mean charges of an element differed by 0.01 e in the median, and by about 0.3 e at most, in perchlorates, where our DFT code's match a calculation with all the electrons."}, "notes": ["A Bader charge is not an oxidation state: in a salt it's usually smaller, and in an alloy it also counts how the atoms share the space.", "Our own script averages the atoms' charges, and gives any maximum of the density on a bond between two like atoms of a non-metal or metalloid to those atoms.", "Electrons between the atoms, as in an electride, count as an atom's unless the density has a maximum there.", "The values leave out spin–orbit coupling."], "values": {"mean_charges_e": {"Ba": 0.99, "Pt": -1.96, "Ag": -1.66}, "mean_basin_volumes_Å3": {"Ba": 40.4, "Pt": 48.8, "Ag": 56.7}}, "structure": {"cell": {"a": 14.725, "c": 13.959}, "sites": [["Ba", "18f", 0.0269, 0.2149, 0.3935], ["Ba", "18f", 0.0402, 0.1954, 0.8818], ["Pt", "3a", 0, 0, 0], ["Ag", "18f", 0.0468, 0.2689, 0.6454]], "relaxed_in": "r²SCAN", "starting_structure": "a calculated one from the Alexandria database"}, "ground_state": {"method": "r²SCAN", "program": "our DFT code", "energy_above_hull_meV_per_atom": 54, "magnetic_order": "none"}, "run_times": {"this_property": ["Our DFT code, r²SCAN single point with Bader charges (19 atoms, 5×5×5 k-mesh): 32 s on 16 vCPUs (Intel Xeon)."]}}